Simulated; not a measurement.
{"formula": "Mn2PdZn9", "space_group": "C2/m", "property": "electric field gradients and quadrupole couplings", "method": {"name": "r²SCAN", "program": "our DFT code", "known_error": "In our tests on 74 crystals, none a known magnet or with a U, 83 quadrupole couplings lay typically 10% from the measured ones, but small ones can be far off, and in four salts with nearly degenerate d orbitals Fe's Mössbauer splittings were mostly 1.6 to 3 times too large."}, "notes": ["The gradients are for atoms at rest. Vzz is the tensor's principal value of largest size. A coupling is the size of eQVzz/h, for the isotope's tabulated quadrupole moment Q (Stone, IAEA, INDC(NDS)-0833, 2021). A site's number counts its element's sites in the structure's order.", "The gradient at Pd is what is left of large parts that cancel. In our repeats of gradients over 0.3 × 10²¹ V/m² that passed our other checks, our DFT code's and VASP's sizes differed by over a quarter at 3 of 36 sites of Pd and 12 of 55 of Pt.", "The gradients are those of the magnetic state, whose order, uneven filling of the orbitals or slight distortion can give a site a gradient or an asymmetry that the structure's symmetry forbids. Where it makes a site's atoms differ, the largest is given. An NQR line leaves out the hyperfine field of that order, which would split it.", "The remaining notes are on the crystal's structure and ground state.", "r²SCAN can give a metal moments that are too large, or that the real one lacks, and can choose the wrong order."], "caution": "Some of these results are doubtful; see the notes after them.", "structure": {"cell": {"a": 11.594, "b": 3.719, "c": 8.683, "beta": 115.75}, "sites": [["Mn", "4i", 0.0798, 0, 0.7416], ["Pd", "2a", 0, 0, 0], ["Zn", "2d", 0, 0.5, 0.5], ["Zn", "4i", 0.1671, 0, 0.5023], ["Zn", "4i", 0.2465, 0, 0.2453], ["Zn", "4i", 0.3337, 0, 0.0059], ["Zn", "4i", 0.4157, 0, 0.7519]], "relaxed_in": "r²SCAN", "starting_structure": "a calculated one from the Alexandria database"}, "values": {"sites": {"Mn": {"Vzz_1e21_V_per_m2": -1.37, "asymmetry": 0.74, "Vzz_axis": "along c", "isotope": "55Mn", "quadrupole_coupling_size_MHz": 10.9, "highest_NQR_line_MHz": 3.02}, "Pd": {"Vzz_1e21_V_per_m2": 3.9, "asymmetry": 0.85, "isotope": "105Pd", "quadrupole_coupling_size_MHz": 62.2, "highest_NQR_line_MHz": 16.9}, "Zn1": {"Vzz_1e21_V_per_m2": 2.73, "asymmetry": 0.3, "isotope": "67Zn", "quadrupole_coupling_size_MHz": 8.06, "highest_NQR_line_MHz": 2.38}, "Zn2": {"Vzz_1e21_V_per_m2": 2.3, "asymmetry": 0.36, "isotope": "67Zn", "quadrupole_coupling_size_MHz": 6.78, "highest_NQR_line_MHz": 1.99}, "Zn3": {"Vzz_1e21_V_per_m2": -2.01, "asymmetry": 0.26, "isotope": "67Zn", "quadrupole_coupling_size_MHz": 5.92, "highest_NQR_line_MHz": 1.75}, "Zn4": {"Vzz_1e21_V_per_m2": -0.96, "asymmetry": 0.83, "isotope": "67Zn", "quadrupole_coupling_size_MHz": 2.84, "highest_NQR_line_MHz": 0.773}, "Zn5": {"Vzz_1e21_V_per_m2": -0.89, "asymmetry": 0.75, "isotope": "67Zn", "quadrupole_coupling_size_MHz": 2.63, "highest_NQR_line_MHz": 0.727}}}, "ground_state": {"method": "r²SCAN", "program": "our DFT code", "energy_above_hull_meV_per_atom": 49, "magnetic_order": "antiferromagnetic"}, "notes_on_the_results": {"notes": ["At Mn, a coarser mesh of k-points changes the gradient by 5%.", "By Löwdin's projections, Mn's d orbitals hold 5.81 electrons, and dxy + dx²−y² − (dxz + dyz)/2 − dz² is 0.00, with z along the axis of Vzz. These counts move charge from anions to cations, so they compare only between sites with like neighbours, and to about 0.03 electron. A positive imbalance makes Vzz more positive, but uneven p orbitals, which aren't counted, often outweigh it.", "At Pd, Zn1, Zn2, Zn3, Zn4 and Zn5, a coarser mesh of k-points may change the gradient by up to a quarter, or by 0.04 × 10²¹ V/m² where it is small.", "Where the asymmetry is near 1, Vzz's sign and axis say little."]}, "run_times": {"this_property": ["Our DFT code, r²SCAN single point with electric field gradients, 2 runs (12 atoms, spin-polarised): 95 s (525 k-points) and 2.6 min (1,152 k-points) on 16 vCPUs (AMD EPYC).", "Our DFT code, r²SCAN single point (12 atoms, 525 k-points, spin-polarised): 1.8 min on 16 vCPUs (AMD EPYC).", "Together these used 96 vCPU-minutes."]}}